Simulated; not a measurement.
{"formula": "CoRh3Sb4", "space_group": "Pm", "property": "plasma frequency and Fermi velocity", "method": {"name": "r²SCAN", "program": "The DFT code and BoltzTraP2 26.3.1", "known_error": "In our tests on 28 metals, its plasma frequencies missed the measured ones by 13% in the median and were mostly too high, most of all in the magnets Fe and FeSn, at 1.7 and 2.6 times the measured."}, "notes": ["BoltzTraP2 interpolated the bands from 4063 irreducible k-points. The sums over the Fermi surface are at 300 K, without spin–orbit coupling. The plasma frequency is Drude's, unscreened. All electrons are taken to have one mean free path λ, which isn't calculated. Correlations that make electrons heavier are left out.", "These are the figures of the magnetic order that is given, and can change much with that order.", "The remaining notes are on the crystal's structure and ground state.", "r²SCAN puts the magnetic metals Cr, Fe and Co too low in energy beside many of their compounds, so one that has been made can seem unstable, most of all where that element is among its competing phases."], "caution": "The crystal's structure or ground state is in some doubt; see the notes after the results.", "structure": {"cell": {"a": 5.531, "b": 3.943, "c": 6.825, "beta": 90.12}, "sites": [["Co", "1a", 0, 0, 0], ["Rh", "1a", 0.4996, 0, 0.0196], ["Rh", "1b", 0.4927, 0.5, 0.4943], ["Rh", "1b", 0.9919, 0.5, 0.5223], ["Sb", "1a", 0.2256, 0, 0.3379], ["Sb", "1a", 0.7332, 0, 0.6807], ["Sb", "1b", 0.2504, 0.5, 0.8472], ["Sb", "1b", 0.7727, 0.5, 0.1699]], "relaxed_in": "r²SCAN", "starting_structure": "a calculated one from the Open Quantum Materials Database"}, "values": {"plasma_frequency_eV": 3.38, "rms_fermi_velocity_1e5_m_per_s": 4.54, "resistivity_times_mean_free_path_1e-16_ohm_m2": 22.2, "lowest_plasma_frequency_eV": 2.79, "highest_plasma_frequency_eV": 3.68, "resistivity_times_mean_free_path_along_best_axis_1e-16_ohm_m2": 18.7, "resistivity_times_mean_free_path_along_worst_axis_1e-16_ohm_m2": 30.5}, "ground_state": {"method": "r²SCAN", "program": "dft", "energy_above_hull_meV_per_atom": 67, "magnetic_order": "antiferromagnetic"}, "notes_on_the_results": {"notes": ["The plasma frequency is 3.68 eV at 10° from the normal to the bc plane, 3.61 along b and 2.79 at 10° from c, with a root mean square of 3.38. On their own k-mesh, these sums have 0.39 states per eV and atom at the Fermi level.", "The resistivity times λ is 18.7 × 10⁻¹⁶ Ω m² along b, 20.4 at 13° from the normal to the bc plane and 30.5 at 13° from c, with a harmonic mean of 22.2.", "The remaining notes are on the crystal's structure and ground state.", "Only some starts reach its moments, and DFT often gives such a metal moments that the real one lacks, so this one's may not be real."]}, "run_times": {"this_property": ["r²SCAN single point with band energies, 22 runs (16 atoms, 384 k-points, spin-polarised): from 94 s (bands at 76 k-points) to 3.8 min (bands at 370 k-points) on 16 vCPUs (AMD EPYC), summing to 68 min.", "BoltzTraP2, band interpolation and Boltzmann transport, 4 runs (16 atoms, 16 bands): from 5 s (76 irreducible k-points) to 15 s (1,481 irreducible k-points) on 4 vCPUs (Intel Xeon), summing to 35 s.", "BoltzTraP2, band interpolation and Boltzmann transport (16 atoms, 16 bands, 4,063 irreducible k-points): 48 s on 32 vCPUs (AMD EPYC).", "Together these used 18 vCPU-hours."]}}